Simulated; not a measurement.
{"formula": "Na2NpSnSe4", "space_group": "P2/m", "property": "refractive index and optical absorption", "method": {"name": "r²SCAN+rVV10 by independent particles, moved to HSE06's gap, without excitons, local fields, phonons or spin–orbit coupling", "program": "dft", "known_error": "We have no test on magnets, and in our tests on 54 other crystals with direct gaps over 1.2 eV, it missed the refractive index measured below the gap by 3% on average."}, "notes": ["In a magnet one shift for all transitions is crude, and those within an ion's own shell, which colour many such crystals, are missing. With Np, spin–orbit coupling could lower the edge by anything from almost nothing to about 1.2 eV, and no value from this spectrum is corrected for that. If p, d or f levels of Np form a band edge, spin–orbit coupling mixes them, which can brighten a weak or forbidden transition, though not one that parity forbids. r²SCAN+rVV10 misplaces the f levels of Np, so the transitions from or to them are unreliable.", "Spin–orbit coupling, which is left out, splits a partly filled f shell, and may change the gap and this spectrum markedly.", "The onsets share the error of HSE06's gap. We have no test on such magnets, and in our tests on four magnetic dioxides of actinides HSE06 missed the measured gap by 0.3 eV on average.", "The remaining notes are on the crystal's structure and ground state.", "A partly filled 5f shell has several states in r²SCAN, and a calculation can end in one that is up to 0.1 eV per atom above the lowest, with another gap and another ranking of the magnetic orders.", "The ground state's moments on neptunium are the spins alone, without the orbital moments that spin–orbit coupling brings. The real moments on neptunium, and their order, may be quite different, or they may vanish.", "r²SCAN puts the filled 5f levels of neptunium too high and the empty ones too low, so the real gap may be much wider than r²SCAN's.", "r²SCAN+rVV10 can choose the wrong magnetic order, or give one to a crystal that really has none."], "caution": "Some of these results are doubtful; see the notes after them.", "values": {"refractive_index_at_long_wavelengths": 2.94, "electronic_permittivity": 8.7, "refractive_index_at_589_nm": 2.8, "refractive_index_at_589_nm_by_polarisation": {"at 9° from c": 2.77, "along b": 2.84, "nearly perpendicular to the bc plane": 2.78}, "birefringence_at_long_wavelengths": 0.708, "birefringence_at_589_nm": 0.072, "abbe_number": null, "onset_of_direct_absorption_at_1_per_μm_eV": 0.94, "onset_above_band_gap_eV": 0.07, "onset_of_direct_absorption_at_10_per_μm_eV": 2.81, "direct_absorption_at_589_nm_per_μm": 7.7, "efficiency_of_an_ideal_solar_cell_0.5_μm_thick_by_direct_absorption_percent": 27.2}, "structure": {"cell": {"a": 7.14, "b": 4.188, "c": 7.402, "beta": 109.19}, "sites": [["Na", "1a", 0, 0, 0], ["Na", "1f", 0, 0.5, 0.5], ["Np", "1e", 0.5, 0.5, 0], ["Sn", "1g", 0.5, 0, 0.5], ["Se", "2m", 0.2674, 0, 0.7645], ["Se", "2n", 0.2672, 0.5, 0.2385]], "relaxed_in": "r²SCAN+rVV10", "starting_structure": "a calculated one from the Alexandria database"}, "ground_state": {"method": "r²SCAN+rVV10", "program": "dft", "energy_above_hull_meV_per_atom": null, "magnetic_order": "antiferromagnetic"}, "notes_on_the_results": {"notes": ["Every transition is moved up by 0.41 eV, which makes the least direct gap 0.93 eV, as in HSE06. The band gap in HSE06 is 0.87 eV, and without phonons nothing is absorbed between the two.", "The transition across r²SCAN+rVV10's least direct gap is weak: its Kane energy 2|p|²/m is 0.02 eV, as a mean over polarisations. The first transition at that point whose mean Kane energy is 1 eV or more lies 2.57 eV higher.", "The polarisations' onsets lie close together: their spread, from where one reaches 1 per μm to where all do, is 0.07 eV.", "Up to 8 eV, the mean ε₂, smoothed by 0.1 eV, has peaks of 4.7 at 1.1 eV, 1.6 at 2.0 eV, 11 at 3.7 eV and 10 at 4.8 eV.", "Light of 589 nm lies above the direct gap, so the index there is the real part of a complex one, which we haven't tested and which can change fast with the wavelength. The mean index rises by 0.2366 from 656 to 486 nm, for an Abbe number of 7.6, which doesn't count, since the crystal absorbs at or near those wavelengths.", "The mean indices, the absorption, its onsets and the efficiency are from n and k averaged over the three principal polarisations, whose permittivities are the eigenvalues of the complex tensor. The electronic permittivity is the mean of those eigenvalues in the static limit, and so needn't be the mean index squared. At 589 nm the three polarisations have indices of 2.77, 2.78 and 2.84, and coefficients 4πk/λ of 7.1, 0.95 and 15 per μm. Where the polarisations differ much, a real film or powder can be far from their mean, depending on its grains' size and orientation.", "Sunlight (AM1.5G) offers 52.1 mA/cm² above the band gap of 0.87 eV, of which a film 500 nm thick on a mirror, with no reflection at its front, absorbs 50.7 by direct transitions. With only the radiative loss of a perfect absorber with that gap, a film's efficiency would be 27.2%."]}, "run_times": {"this_property": ["HSE06 single point with band energies, 3 runs (16 atoms, 20 k-points, spin-polarised): from 14 min (bands at 7 k-points) to 19 min (bands at 9 k-points) on 16 vCPUs (Intel Xeon), summing to 50 min.", "PBEsol+U single point, 2 runs (16 atoms, 6 k-points, spin-polarised): 17 s to 3.8 min each on 4 vCPUs (Intel Xeon).", "PBEsol+U search for the lowest filling of the orbitals (16 atoms, 6 k-points, spin-polarised, light settings): 3.8 min on 4 vCPUs (Intel Xeon).", "r²SCAN+rVV10 single point with independent-particle optics, 2 runs (16 atoms, 100 k-points, spin-polarised): 2.6 min (1 k-point for the optics, 49 empty bands) and 23 min (100 empty bands, k·p interpolation between the k-points) on 16 vCPUs.", "Together these used 21 vCPU-hours."]}}